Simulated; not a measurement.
{"formula": "NaPtF6", "space_group": "P312", "property": "magnetic ground state among collinear orders", "method": {"name": "r²SCAN", "program": "dft", "known_error": "On insulators without a U in our tests, it told rightly whether a magnet has a net moment or is an antiferromagnet in 124 of 135, missed measured ordered moments by 0.4 μB on average, and gave an order to 9 of 22 that really have none. Its competing phases and elements may have used any of our builds. Put on one zero, their energies agreed within 0.13 meV per atom in nine of ten, but about one magnetic run in fifty ended in another state."}, "notes": ["The moments are spins alone, and a site's is that within a sphere whose radius is about 0.4 of its atom's shortest bond.", "The values with spin–orbit coupling rest on a further run, with no atom moved and the spins started along c. All the others leave it out.", "The ground state's two gaps alone don't show whether spin–orbit coupling has inverted the bands.", "The magnetic orders were compared without spin–orbit coupling, which is strong on Pt, and can change which is lowest."], "caution": "Some of these results are doubtful; see the notes after them.", "values": {"magnetic_order": "antiferromagnetic", "kind_of_order_is_decided_in_this_method": true, "net_moment_μB_per_formula_unit": 0.0, "site_moments_μB": {"Pt": [0.39, -0.39], "F": [0.07, -0.07]}, "with_spin_orbit": {"sizes_of_spin_moments_μB": {"Pt": 0.2}}, "without_it_on_the_same_k_points": {"sizes_of_spin_moments_μB": {"Pt": 0.39}}, "list_of_orders": [{"order": "the ground state's order (spins opposed in all of the Pt–Pt pairs at 5.00 Å and none at 5.15 Å)", "energy_meV_per_magnetic_atom": -5.0}, {"order": "spins opposed in all of the Pt–Pt pairs at 5.00 Å and 2/3 at 5.15 Å", "energy_meV_per_magnetic_atom": -4.5}, {"order": "parallel spins", "energy_meV_per_magnetic_atom": 0}, {"order": "spins opposed in none of the Pt–Pt pairs at 5.00 Å and 2/3 at 5.15 Å", "energy_meV_per_magnetic_atom": 3.2}]}, "structure": {"cell": {"a": 5.146, "c": 4.998}, "sites": [["Na", "1a", 0, 0, 0], ["Pt", "1d", "1/3", "2/3", 0.5], ["F", "6l", 0.0344, 0.3698, 0.2768]], "relaxed_in": "r²SCAN", "starting_structure": "a calculated one from the Alexandria database"}, "ground_state": {"method": "r²SCAN", "program": "dft", "energy_above_hull_meV_per_atom": 0}, "notes_on_the_results": {"notes": ["By their coarse meshes of k-points, the list's energies can be several meV off.", "Spins are opposed in all of the Pt–Pt pairs at 5.00 Å and in none at 5.15 Å. The spins form alternating (001) layers, 5.0 Å apart.", "This is the lowest state found from seven collinear starts. The list's distances and energies, per Pt, are from rougher runs with fewer k-points, on the structure relaxed from parallel spins. With the full k-points, and relaxed only where that promised a gain, this state lies 5.0 meV per Pt below parallel spins. Relaxing this order promised next to no gain, so its structure is the one to which the parallel start relaxed. The list leaves out the state without moments, which lies at +102.", "The Pt ions lie on a symmetry axis and, by a rough count from the net moment, may have their d level partly filled. Uniform strains that split it led to no clearly lower state, but no run started from a Jahn–Teller distortion that alternates from ion to ion. So r²SCAN could have missed a gap that needs such a distortion, or an order of the orbitals or charges.", "Without a U, the gap in r²SCAN of a compound with moments on an open d shell can be several times too narrow."]}}